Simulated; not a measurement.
{"formula": "Mg2TiIr5B2", "space_group": "P4/mbm", "property": "vacancy", "of": {"defect": "Ti vacancy", "charge": 0}, "method": {"name": "r²SCAN supercell, relaxed in a fixed cell", "program": "dft", "known_error": "In 25 pure metals the vacancy's energy was 0.3 eV from the measured one on average and up to 1.1 eV off; no alloy or metallic compound was checked, and of magnetic compounds only two oxides, whose O vacancies were 0.3 and 0.9 eV too high."}, "notes": ["It is in a supercell of 80 atoms that repeats every 11.1 Å.", "In the compound the chemical potential of Ti is at most its element's, and wherever it is lower, the vacancy costs less by as much.", "The values leave out spin–orbit coupling."], "values": {"formation_energy_with_its_atom_put_in_its_element_eV": 4.21, "the_same_with_no_atom_moved_eV": 4.65, "element_as": "ω-Ti (space group P6/mmm, lower in r²SCAN than its usual form)", "change_of_net_moment_muB": 0.0}, "structure": {"cell": {"a": 9.458, "c": 2.947}, "sites": [["Mg", "4g", 0.1771, 0.6771, 0], ["Ti", "2a", 0, 0, 0], ["Ir", "2c", 0, 0.5, 0.5], ["Ir", "8j", 0.071, 0.2164, 0.5], ["B", "4g", 0.3763, 0.8763, 0]], "relaxed_in": "r²SCAN", "starting_structure": "a calculated one from the Materials Project"}, "ground_state": {"method": "r²SCAN", "program": "dft", "energy_above_hull_meV_per_atom": 8, "magnetic_order": "none"}, "notes_on_the_results": {"notes": ["Relaxing moves the nearest atoms: 8 Ir by 0.05 Å inwards; 2 Ti by 0.08 Å inwards.", "A learned potential (PET-OMat) gave DFT its first guess. It also pushed the atoms around this vacancy to look for other minima, and the lowest that it reached in that way led DFT to a higher form. Also relaxed: the same site from a pushed guess, 0.28 eV higher (its largest move is Ir's 2.39 Å and its shortest new contact is Ir–Ir at 2.57 Å). That comparison is only on the relaxation's coarser k-points."]}, "run_times": {"this_property": ["The learned potential PET-OMat, relaxations of a supercell with a vacancy (79 atoms, 1 defect position): 27 s on 16 vCPUs (AMD EPYC).", "r²SCAN relaxation in a fixed cell, 4 runs (3×3×3 k-mesh): from 29 s (79 atoms, 4 steps) to 4.7 min (79 atoms, spin-polarised, 4 steps) on 16 vCPUs (AMD EPYC), summing to 8.8 min.", "r²SCAN single point, 7 runs: from 16 s (20 atoms, 576 k-points) to 4.5 min (79 atoms, 3×3×3 k-mesh, spin-polarised) on 16 vCPUs (AMD EPYC), summing to 12 min.", "r²SCAN single point (20 atoms, 108 k-points): 20 s on 4 vCPUs (AMD EPYC).", "Together these used 5.7 vCPU-hours.", "Its runs, timed or not, include those on the perfect crystal, but not any shared ones behind its element's energy."]}}